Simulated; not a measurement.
{"formula": "Ti", "space_group": "P6/mmm", "property": "dilute substitutional solute", "of": {"solute": "Sb"}, "method": {"name": "r²SCAN supercell, relaxed in a fixed cell and corrected for its strain", "program": "dft", "known_error": "In pure non-magnetic metals, plain r²SCAN missed 22 measured heats of solution by 0.13 eV on average and up to 0.5, 32 changes of volume by 0.6 Å³ and up to 3.8, with transition metals' the worst, and 18 bindings with a vacancy by 0.07 eV and up to 0.2, and all three heats at saturation were 0.3 to 0.7 eV too high; no magnet was checked in this functional."}, "notes": ["An element's sites are numbered in the order in which the structure lists them."], "caution": "The crystal's structure or ground state is in some doubt; see the notes after the results.", "structure": {"cell": {"a": 4.604, "c": 2.802}, "sites": [["Ti", "1a", 0, 0, 0], ["Ti", "2d", "1/3", "2/3", 0.5]], "relaxed_in": "r²SCAN", "starting_structure": "a calculated one from the Materials Project"}, "values": {"replaces": "Ti", "site": ["Ti", "1a", 0, 0, 0], "heat_of_solution_from_its_element_eV": -1.22, "heat_of_solution_at_saturation_eV": 0.55, "change_of_volume_Å3_per_solute_atom": 2.4}, "ground_state": {"method": "r²SCAN", "program": "dft", "energy_above_hull_meV_per_atom": 0, "magnetic_order": "ferrimagnetic", "kind_of_order_is_decided_in_this_method": false}, "notes_on_the_results": {"notes": ["One atom of Sb took the place of one of Ti in a ferrimagnetic supercell of 48 atoms that repeats every 9.7 Å, and the atoms were relaxed in the fixed cell. Each of two unlike sites was calculated.", "Its heat of solution on Ti1 is −1.22 eV, counted from rhombohedral Sb (space group R-3m), so dissolving it gives off heat. The heat would be −1.00 eV on Ti2. At saturation the heat on Ti1 is 0.55 eV, with a chemical potential, counted from the element at 0 K, of −1.77 eV for Sb, in equilibrium with solid Ti₃Sb from the Materials Project. The higher the heat at saturation, the less dissolves.", "With the Sb on Ti1, relaxing moves the nearest atoms: 14 Ti by 0.03 Å outwards. The Sb stays on the site, and as nearest neighbours has 14 Ti at 2.84 to 3.03 Å. By the cell's stress and the host's bulk modulus, each atom of Sb would swell the crystal by 2.4 Å³, or 14% of a mean atom's volume. The Sb has next to no moment. It changes the crystal's net moment by +1.39 μB.", "On Ti2 the Sb would change the volume by +6.1 Å³, and has 11 Ti at 2.74 to 3.02 Å.", "No site between the atoms was calculated. Each cell was relaxed again after the Sb had been pushed 0.3 Å off its place, so that no symmetry could hold it. That gained no more than 0.02 eV. A lower form may still have been missed. Zero-point motion and the entropy of vibrations are left out.", "The remaining notes are on the crystal's structure and ground state.", "The magnetic order is undecided, since the lowest states are too close to rank with confidence. DFT often gives a metal weak moments that the real one lacks, so this one's may not be real."]}, "run_times": {"this_property": ["Choice of a supercell: 4 s on 16 vCPUs (AMD EPYC).", "r²SCAN single point (3 atoms, 3,072 k-points, spin-polarised): 35 s on 16 vCPUs (AMD EPYC).", "r²SCAN single point, 4 runs (spin-polarised): from 34 s (3 atoms, 3,072 k-points) to 4.8 min (48 atoms, 192 k-points) on 16 vCPUs (AMD EPYC), summing to 8.6 min.", "r²SCAN relaxation in a fixed cell, 6 runs (48 atoms, 3×3×3 k-mesh, spin-polarised): from 55 s (4 steps) to 3.4 min (5 steps) on 16 vCPUs (AMD EPYC), summing to 13 min.", "Together these used 6.0 vCPU-hours.", "Its runs, timed or not, include those on the perfect crystal, but not any shared ones behind its elements' energies and its competing phases."]}}